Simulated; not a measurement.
{"material": "TiPt8", "structure_type": "space group I4/mmm", "space_group": "I4/mmm (139)", "method": "Plane-wave PAW DFT, on a perfect, fully ordered crystal. r²SCAN, PBEsol and RPBE each relaxed it at 0 K within its space group, and searched its primitive cell for a lower electronic or magnetic state. Each keeps its own lattice. The main method is r²SCAN, whose lattice and moments any further method takes, with no such search. Spin–orbit coupling is left out unless it's named. The linearised Boltzmann equation was solved with harmonic phonons and their couplings from density-functional perturbation theory. It leaves out thermal expansion, anharmonicity, defects, and scattering by other electrons or by spins. A mean resistivity is that of the mean conductivity. A mean free path is the Fermi surface's ρλ over the resistivity, unless it's weighted by the current.", "lab_check": "This method missed its lab check. At room temperature the main method differed from the measured phonon-limited resistivities of 10 compounds by a factor of 1.6 on average (7 too low). Studies of one compound can differ by 70%. It differed from 16 less certain values, most of which include defects' resistance, by a factor of 1.9 on average (15 too low).", "conventional_cell_by_method": {"r²SCAN": {"a_A": 8.3549, "c_A": 3.9093}, "PBEsol": {"a_A": 8.3024, "c_A": 3.8902}, "RPBE": {"a_A": 8.4615, "c_A": 3.962}}, "primitive_cell_in_r²SCAN": {"vectors_A": [[-4.1775, 4.1775, 1.9547], [4.1775, -4.1775, 1.9547], [4.1775, 4.1775, -1.9547]], "fractional_sites": [["Ti", 0.0, 0.0, 0.0], ["Pt", 0.3382, 0.3382, 0.6764], ["Pt", 0.6618, 0.6618, 0.3236], ["Pt", 0.3382, 0.6618, 0.0], ["Pt", 0.6618, 0.3382, 0.0], ["Pt", 0.0, 0.329, 0.329], ["Pt", 0.0, 0.671, 0.671], ["Pt", 0.329, 0.0, 0.329], ["Pt", 0.671, 0.0, 0.671]]}, "by_method": {"r²SCAN": {"resistivity_uohm_cm": {"295 K": {"along a": 12.8, "along c": 11.3, "mean": 12.2}, "373 K": {"along a": 16.2, "along c": 14.3, "mean": 15.5}, "673 K": {"along a": 27.9, "along c": 24.9, "mean": 26.8}}, "at_295_K": {"mean_free_path_nm": {"along a": 6.15, "along c": 6.18}, "current_weighted_mean_free_path_nm": {"along a": 7.77, "along c": 7.73}}, "on_the_0_K_Fermi_surface": {"electron_phonon_coupling": 0.367, "transport_coupling": {"along a": 0.385, "along c": 0.395}, "log_mean_phonon_meV": 12.4, "squared_plasma_energy_eV2": {"along a": 34.0, "along c": 39.0}}}, "PBEsol": {"resistivity_uohm_cm": {"295 K": {"along a": 11.2, "along c": 9.9, "mean": 10.7}, "373 K": {"along a": 14.2, "along c": 12.6, "mean": 13.6}, "673 K": {"along a": 24.7, "along c": 22.0, "mean": 23.7}}, "at_295_K": {"mean_free_path_nm": {"along a": 6.81, "along c": 6.85}, "current_weighted_mean_free_path_nm": {"along a": 8.44, "along c": 8.4}}, "on_the_0_K_Fermi_surface": {"electron_phonon_coupling": 0.319, "transport_coupling": {"along a": 0.335, "along c": 0.342}, "log_mean_phonon_meV": 13.2, "squared_plasma_energy_eV2": {"along a": 33.7, "along c": 38.4}}}, "RPBE": {"resistivity_uohm_cm": {"295 K": {"along a": 13.7, "along c": 12.1, "mean": 13.1}, "373 K": {"along a": 17.3, "along c": 15.3, "mean": 16.6}, "673 K": {"along a": 29.4, "along c": 26.4, "mean": 28.4}}, "at_295_K": {"mean_free_path_nm": {"along a": 5.85, "along c": 5.88}, "current_weighted_mean_free_path_nm": {"along a": 7.36, "along c": 7.29}}, "on_the_0_K_Fermi_surface": {"electron_phonon_coupling": 0.345, "transport_coupling": {"along a": 0.365, "along c": 0.375}, "log_mean_phonon_meV": 11.7, "squared_plasma_energy_eV2": {"along a": 30.1, "along c": 34.6}}}, "r²SCAN with spin–orbit coupling": {"resistivity_uohm_cm": {"295 K": {"along a": 19.8, "along c": 16.0, "mean": 18.3}, "373 K": {"along a": 25.1, "along c": 20.4, "mean": 23.3}, "673 K": {"along a": 43.3, "along c": 36.0, "mean": 40.6}}, "at_295_K": {"mean_free_path_nm": {"along a": 4.76, "along c": 4.99}, "current_weighted_mean_free_path_nm": {"along a": 5.66, "along c": 5.89}}, "on_the_0_K_Fermi_surface": {"electron_phonon_coupling": 0.354, "transport_coupling": {"along a": 0.368, "along c": 0.374}, "log_mean_phonon_meV": 12.7, "squared_plasma_energy_eV2": {"along a": 21.4, "along c": 27.0}}}}, "mean_resistivity_at_295_K": {"range_across_methods_as_percent_of_their_mean": 56.0, "over_copper's_in_the_same_functional": {"r²SCAN": 7.37, "PBEsol": 6.62, "RPBE": 7.04, "r²SCAN with spin–orbit coupling": 11.1}}, "convergence_in_r²SCAN_at_295_K": {"meshes": {"electrons": [16, 16, 16], "phonons": [4, 4, 4], "scattering": [16, 16, 16]}, "compared_with": "only a scattering mesh of half the divisions", "largest_change_of_the_resistivity_along_an_axis_percent": 0.5}, "run_times": ["r²SCAN relaxation of the crystal, with a search for lower electronic states, in the DFT code (9 atoms): 953 s on 32 vCPUs (AMD EPYC 9755).", "PBEsol relaxation of the crystal, with a search for lower electronic states, in the DFT code (9 atoms): 432 s on 32 vCPUs (Intel Xeon).", "RPBE relaxation of the crystal, with a search for lower electronic states, in the DFT code (9 atoms): 397 s on 32 vCPUs (Intel Xeon).", "r²SCAN phonons and phonon-limited resistivity, in the DFT code, 2 runs (9 atoms): 13,679 to 14,781 s each on 32 vCPUs (AMD EPYC 9755).", "PBEsol phonons and phonon-limited resistivity, in the DFT code, 2 runs (9 atoms): 3,477 to 9,886 s each on 32 vCPUs (AMD EPYC, AMD EPYC 9755).", "RPBE phonons and phonon-limited resistivity, in the DFT code, 2 runs (9 atoms): 3,494 to 4,168 s each on 32 vCPUs (AMD EPYC, Intel Xeon).", "r²SCAN with spin–orbit coupling phonons and phonon-limited resistivity, in the DFT code, 2 runs (9 atoms): 2,242 to 2,542 s each on one H100.", "phonons and phonon-limited resistivity in the DFT code, with no result as it passed its time limit: 43,204 s on 32 vCPUs (AMD EPYC)."]}